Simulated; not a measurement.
{"formula": "CaScPt2Zn2", "space_group": "P-3m1", "property": "orbital make-up of the electronic states", "method": {"name": "r²SCAN, with Löwdin's projections of the states", "program": "our DFT code", "known_error": "In our tests on 61 crystals, our DFT code and VASP agreed within 0.05 eV on a centre and 1 point on a share nine times in ten, but another choice of orbitals often changes a share by 10 to 60% of itself, and typically moves a centre by 0.1 eV, or by 0.3 for an early metal's d and 0.7 for a metal's p."}, "notes": ["Our DFT code projects the states on free atoms' orbitals, made orthogonal by Löwdin's method, and our own script averages over energy, so counts and shares are approximate.", "A shell's centre is the mean energy of the middle 80% of its filled states, over all its element's atoms, and its marks are the means around their 10% and 90% points. Its count includes its share of the bonds, so a formally empty shell has one too.", "In our tests against measurement (in arXiv:1505.05245 and arXiv:2007.11150), r²SCAN put the d states of Zn and Cd 1.6 to 3.2 eV too high.", "Energies are from the Fermi level, and states are counted down to −12 eV, or −17 for Sc 3d and Zn 3d. A shell may have gaps between its marks, so its centre is a mean and needn't be a level. Weight in a distant band can pull a mark far out, and the centre too.", "Densities of states are of both spins, and are converged to about 5%, except beside narrow peaks and in dips. Those at the Fermi level are averaged over about 0.1 eV, so beside a steep edge they take in its tail.", "The empty d shell of Ca is projected on for the shares, and not for the counts.", "The d shells of Ca and Sc are wide enough to take in part of the neighbours' states, so their weight in the filled states and at the Fermi level can be too high.", "These states are calculated without spin–orbit coupling, which would split Pt 5d."], "caution": "Some of these results are doubtful; see the notes after them.", "structure": {"cell": {"a": 4.355, "c": 7.005}, "sites": [["Ca", "1a", 0, 0, 0], ["Sc", "1b", 0, 0, 0.5], ["Pt", "2d", "1/3", "2/3", 0.2964], ["Zn", "2d", "1/3", "2/3", 0.7095]], "relaxed_in": "r²SCAN", "starting_structure": "a calculated one from the Alexandria database"}, "values": {"filled_shells": {"Sc 3d": {"electrons_per_atom": 1.9, "centre_eV": -2.63, "lower_mark_eV": -5.8, "upper_mark_eV": -0.2}, "Pt 5d": {"electrons_per_atom": 9.3, "centre_eV": -3.29, "lower_mark_eV": -4.9, "upper_mark_eV": -2.3}, "Zn 3d": {"electrons_per_atom": 10.0, "centre_eV": -7.42, "lower_mark_eV": -7.6, "upper_mark_eV": -6.9}}, "states_at_the_fermi_level_per_eV_per_atom": 0.67, "mean_states_per_eV_per_atom_in_ranges_from_the_fermi_level": {"−1.5 to 0 eV": 0.34, "−0.3 to 0 eV": 0.56, "0 to 0.3 eV": 0.67, "0 to 1.5 eV": 0.56}, "shares_at_the_fermi_level_percent": {"Sc 3d": 31, "Ca 3d": 12, "Pt 5d": 10, "the rest": 48}, "states_at_the_fermi_level_per_eV_per_atom_of_its_element": {"Ca 3d": 0.47, "Sc 3d": 1.25, "Pt 5d": 0.19, "Zn 3d": 0.008}}, "ground_state": {"method": "r²SCAN", "program": "our DFT code", "energy_above_hull_meV_per_atom": 76, "magnetic_order": "none"}, "notes_on_the_results": {"notes": ["Within 1.5 eV of the Fermi level the density of states, per eV and atom and averaged over about 0.1 eV, is highest (0.70) at +0.10 eV. Within 1.5 eV of the Fermi level it is lowest (0.21) at −0.95 eV.", "The rest of the states lies in shells that aren't named, such as most elements' outer s, or in no orbital, as between the atoms. At the Fermi level it is so large that the named shells are a poor description. Most metals' empty p shells aren't projected on, so their neighbours' counts and shares take in part of that weight."]}, "run_times": {"this_property": ["Our DFT code, r²SCAN single point with density of states, 2 runs (6 atoms, 500 k-points, 2,890-point k-mesh for the density of states): 18 to 33 s each on 16 vCPUs (Intel Xeon).", "Of these, the runs added for the analysis of the shells (methods run: r²SCAN) used 4.8 vCPU-minutes.", "Of these, the runs added for the analysis of the Fermi level (methods run: r²SCAN) used 8.8 vCPU-minutes.", "A calculation may also rest on runs that weren't added for it."]}}